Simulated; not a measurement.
{"formula": "CaIrSiO6", "space_group": "P-31c", "property": "infrared spectrum", "method": {"name": "r²SCAN, from the harmonic vibrations at Γ and the Born charges, with those charges from Berry phases, and with the electronic permittivity in HSE06", "program": "dft", "known_error": "In our tests of r²SCAN on 200 measured infrared and Raman lines of 41 crystals, half of the frequencies were within 1.6% and nine in ten within 7%, soft ones worst, but no intensity was compared with a measurement; none of those tests was on a magnet."}, "notes": ["In our tests HSE06's electronic permittivity was 5% below the measured one in MnO, and 7 to 25% below PBEsol+U's in four oxides.", "By symmetry, the optical modes are 3A1g + 8Eg, seen in Raman spectra alone; 5A2u + 9Eu, seen in infrared spectra alone; and 4A1u + 5A2g, seen in neither.", "Only a few kinds of bond are examined in naming a mode's motion, so it may also stretch others.", "The magnetic order has less symmetry than the atoms, and the modes are averaged over its domains, so any splitting that it causes is left out.", "The lines are at their harmonic, transverse frequencies. Stability away from Γ wasn't calculated. Intensities are areas, averaged over directions and for a mole of the formula as it's written. A relative one has the largest as 100, and is null where symmetry forbids the line. Brackets give the direction of the field that is absorbed. Only the main shares of the kinetic energy are given.", "The values leave out spin–orbit coupling.", "The remaining notes are on the crystal's structure and ground state.", "The magnetic orders were compared without spin–orbit coupling, which is strong on Ir, and can change which is lowest.", "r²SCAN can choose the wrong magnetic order, or give one to a crystal that really has none."], "caution": "The crystal's structure or ground state is in some doubt; see the notes after the results.", "values": {"infrared_active_lines": 14, "strongest_line_cm-1": 542, "its_intensity_km_per_mol": 5375, "total_intensity_km_per_mol": 9033, "highest_polar_longitudinal_frequency_cm-1": 765, "lines": [{"frequency_cm-1": 71, "symmetry": "Eg", "relative_intensity": null, "raman_active": true, "kinetic_energy": "Ir 63%, O 29%"}, {"frequency_cm-1": 100, "symmetry": "A2g", "relative_intensity": null, "raman_active": false, "kinetic_energy": "Ir 77%, O 21%"}, {"frequency_cm-1": 177, "symmetry": "Eu (⊥ c)", "relative_intensity": 1, "raman_active": false, "kinetic_energy": "Ca 97%"}, {"frequency_cm-1": 192, "symmetry": "Eu (⊥ c)", "relative_intensity": 5, "raman_active": false, "kinetic_energy": "Ca 87%"}, {"frequency_cm-1": 196, "symmetry": "A2u (∥ c)", "relative_intensity": 2, "raman_active": false, "kinetic_energy": "O 40%, Si 33%, Ir 27%"}, {"frequency_cm-1": 220, "symmetry": "A2g", "relative_intensity": null, "raman_active": false, "kinetic_energy": "O 45%, Si 40%, Ir 15%"}, {"frequency_cm-1": 223, "symmetry": "A2u (∥ c)", "relative_intensity": 4, "raman_active": false, "kinetic_energy": "Ca 72%"}, {"frequency_cm-1": 262, "symmetry": "Eu (⊥ c)", "relative_intensity": 0, "raman_active": false, "kinetic_energy": "O 98%"}, {"frequency_cm-1": 279, "symmetry": "Eg", "relative_intensity": null, "raman_active": true, "kinetic_energy": "O 99%"}, {"frequency_cm-1": 291, "symmetry": "A1u", "relative_intensity": null, "raman_active": false, "kinetic_energy": "Ca 98%"}, {"frequency_cm-1": 326, "symmetry": "A2u (∥ c)", "relative_intensity": 3, "raman_active": false, "kinetic_energy": "O 63%, Si 22%, Ca 15%"}, {"frequency_cm-1": 331, "symmetry": "A2g", "relative_intensity": null, "raman_active": false, "kinetic_energy": "O 71%, Si 29%"}, {"frequency_cm-1": 345, "symmetry": "Eu (⊥ c)", "relative_intensity": 23, "raman_active": false, "kinetic_energy": "O 82%, Ir 17%"}, {"frequency_cm-1": 355, "symmetry": "Eg", "relative_intensity": null, "raman_active": true, "kinetic_energy": "O 82%, Ir 18%"}, {"frequency_cm-1": 357, "symmetry": "A1u", "relative_intensity": null, "raman_active": false, "kinetic_energy": "O 100%"}, {"frequency_cm-1": 371, "symmetry": "A1g", "relative_intensity": null, "raman_active": true, "kinetic_energy": "O 100%"}, {"frequency_cm-1": 434, "symmetry": "Eu (⊥ c)", "relative_intensity": 9, "raman_active": false, "kinetic_energy": "Si 51%, O 35%"}, {"frequency_cm-1": 437, "symmetry": "Eg", "relative_intensity": null, "raman_active": true, "kinetic_energy": "Si 54%, O 35%"}, {"frequency_cm-1": 509, "symmetry": "Eu (⊥ c)", "relative_intensity": 5, "raman_active": false, "kinetic_energy": "O 86%", "motion": "stretches Si–O"}, {"frequency_cm-1": 510, "symmetry": "Eg", "relative_intensity": null, "raman_active": true, "kinetic_energy": "O 89%", "motion": "stretches Si–O"}, {"frequency_cm-1": 542, "symmetry": "Eu (⊥ c)", "relative_intensity": 100, "raman_active": false, "kinetic_energy": "O 81%", "motion": "stretches Si–O"}, {"frequency_cm-1": 548, "symmetry": "Eg", "relative_intensity": null, "raman_active": true, "kinetic_energy": "O 82%", "motion": "stretches Si–O"}, {"frequency_cm-1": 589, "symmetry": "A2u (∥ c)", "relative_intensity": 1, "raman_active": false, "kinetic_energy": "O 79%, Si 20%", "motion": "stretches Si–O"}, {"frequency_cm-1": 591, "symmetry": "A2g", "relative_intensity": null, "raman_active": false, "kinetic_energy": "O 86%", "motion": "stretches Si–O"}, {"frequency_cm-1": 626, "symmetry": "Eu (⊥ c)", "relative_intensity": 2, "raman_active": false, "kinetic_energy": "O 96%"}, {"frequency_cm-1": 629, "symmetry": "Eg", "relative_intensity": null, "raman_active": true, "kinetic_energy": "O 96%"}, {"frequency_cm-1": 687, "symmetry": "A1g", "relative_intensity": null, "raman_active": true, "kinetic_energy": "O 100%", "motion": "stretches Si–O"}, {"frequency_cm-1": 690, "symmetry": "A1u", "relative_intensity": null, "raman_active": false, "kinetic_energy": "O 99%", "motion": "stretches Si–O"}, {"frequency_cm-1": 699, "symmetry": "A2u (∥ c)", "relative_intensity": 11, "raman_active": false, "kinetic_energy": "O 77%, Si 16%"}, {"frequency_cm-1": 713, "symmetry": "Eu (⊥ c)", "relative_intensity": 0, "raman_active": false, "kinetic_energy": "O 88%", "motion": "stretches Si–O"}, {"frequency_cm-1": 718, "symmetry": "Eg", "relative_intensity": null, "raman_active": true, "kinetic_energy": "O 89%"}, {"frequency_cm-1": 752, "symmetry": "A1u", "relative_intensity": null, "raman_active": false, "kinetic_energy": "O 99%"}, {"frequency_cm-1": 754, "symmetry": "A1g", "relative_intensity": null, "raman_active": true, "kinetic_energy": "O 100%"}, {"frequency_cm-1": 760, "symmetry": "A2g", "relative_intensity": null, "raman_active": false, "kinetic_energy": "O 77%"}]}, "structure": {"cell": {"a": 4.924, "c": 10.038}, "sites": [["Ca", "2b", 0, 0, 0], ["Ir", "2c", "1/3", "2/3", 0.25], ["Si", "2d", "2/3", "1/3", 0.25], ["O", "12i", 0.0218, 0.3805, 0.65]], "relaxed_in": "r²SCAN", "starting_structure": "a calculated one from the Alexandria database"}, "ground_state": {"method": "r²SCAN", "program": "dft", "energy_above_hull_meV_per_atom": 73, "magnetic_order": "antiferromagnetic", "kind_of_order_is_decided_in_this_method": false}, "notes_on_the_results": {"notes": ["The Born charges, as means over directions and each element's atoms, are 2.72 for Ca, 4.72 for Ir, 4.29 for Si and −1.96 for O. A line's dipole needn't follow from the mean Born charges, since their principal values run from 2.26 to 3.65 for Ca, from 3.31 to 5.43 for Ir, from 0.68 to 6.09 for Si and from −3.42 to −0.93 for O.", "The remaining notes are on the crystal's structure and ground state.", "The magnetic order is undecided, since the states that were compared may fill their orbitals differently.", "Without a U, the gap in r²SCAN of a compound with moments on an open d shell can be several times too narrow."]}, "run_times": {"this_property": ["r²SCAN finite-difference Γ-point phonons with their ground state (36 atoms, 96 k-points, spin-polarised): 26 min on 16 vCPUs (Intel Xeon).", "r²SCAN single point with Berry-phase polarisation, 28 runs (36 atoms, 160 k-points, spin-polarised): 92 s to 3.6 min each on 16 vCPUs (Intel Xeon), summing to 67 min.", "HSE06 single point (36 atoms, 24 k-points, spin-polarised): 2.4 min on 16 vCPUs (Intel Xeon).", "HSE06 DFPT permittivity and Born charges with their ground state (36 atoms, 24 k-points, further k-points of its own for the field's response, spin-polarised): 17 min on 32 vCPUs (Intel Xeon).", "Together these used 34 vCPU-hours."]}}